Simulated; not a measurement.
{"formula": "Sc6Sn2CN", "space_group": "P4/mmm", "property": "plasma frequency and Fermi velocity", "method": {"name": "r²SCAN", "program": "The DFT code and BoltzTraP2 26.3.1", "known_error": "In our tests on 28 metals, its plasma frequencies missed the measured ones by 13% in the median and were mostly too high, most of all in the magnets Fe and FeSn, at 1.7 and 2.6 times the measured."}, "notes": ["BoltzTraP2 interpolated the bands from 126 irreducible k-points. The sums over the Fermi surface are at 300 K, without spin–orbit coupling. The plasma frequency is Drude's, unscreened. All electrons are taken to have one mean free path λ, which isn't calculated. Correlations that make electrons heavier are left out."], "values": {"plasma_frequency_eV": 3.18, "rms_fermi_velocity_1e5_m_per_s": 3.61, "resistivity_times_mean_free_path_1e-16_ohm_m2": 17.6, "lowest_plasma_frequency_eV": 2.97, "highest_plasma_frequency_eV": 3.29, "resistivity_times_mean_free_path_along_best_axis_1e-16_ohm_m2": 16.5, "resistivity_times_mean_free_path_along_worst_axis_1e-16_ohm_m2": 20.3}, "structure": {"cell": {"a": 4.483, "c": 8.963}, "sites": [["Sc", "2e", 0, 0.5, 0.5], ["Sc", "2f", 0, 0.5, 0], ["Sc", "2g", 0, 0, 0.2519], ["Sn", "2h", 0.5, 0.5, 0.2508], ["C", "1a", 0, 0, 0], ["N", "1b", 0, 0, 0.5]], "relaxed_in": "r²SCAN", "starting_structure": "a calculated one from the Alexandria database"}, "ground_state": {"method": "r²SCAN", "program": "dft", "energy_above_hull_meV_per_atom": 0, "magnetic_order": "none"}, "notes_on_the_results": {"notes": ["The plasma frequency is 3.29 eV in the ab plane and 2.97 along c, with a root mean square of 3.18. On their own k-mesh, these sums have 0.54 states per eV and atom at the Fermi level.", "The resistivity times λ is 16.5 × 10⁻¹⁶ Ω m² in the ab plane and 20.3 along c, with a harmonic mean of 17.6."]}, "run_times": {"this_property": ["r²SCAN single point with band energies (10 atoms, 216 k-points, bands at 56 k-points): 14 s on 4 vCPUs (AMD EPYC).", "r²SCAN single point with band energies, 2 runs (10 atoms, 216 k-points): 8 s (bands at 126 k-points) and 13 s (bands at 320 k-points) on 16 vCPUs (AMD EPYC).", "BoltzTraP2, band interpolation and Boltzmann transport, 2 runs (10 atoms, 7 bands): 2 s (56 irreducible k-points) and 3 s (126 irreducible k-points) on 4 vCPUs (AMD EPYC).", "Together these used 6.9 vCPU-minutes."]}}